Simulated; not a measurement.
{"material": "amorphous SiO₂/largely crystalline HfO₂ with an oxide layer of 75% Pm and 25% Sn", "family": "dipole layers between amorphous silica and largely crystalline hafnia", "design": {"dopant": "Sn", "codopant": "Pm", "share": 75}, "added_cations_1e14_per_cm2": {"Pm": 5.44, "Sn": 1.81}, "method": "Learned potentials made this structure. NEP89 quenched the two films, and PET-MAD relaxed them, and then, with every mass set to 25 u, melted the middle of the stack at 5000 K, held it at 3200 K for 4.5 ps, cooled it to 1400 K in 9 ps and then to 100 K, and relaxed it. r²SCAN in our DFT code at 500 eV (PAW, Γ point, dipole correction) then relaxed it for up to 12 steps, towards 0.12 eV/Å. Atoms tagged 0 stayed where the potentials put them, and those tagged 2 moved as one body. The undoped stacks' and crystalline oxides' values were calculated beforehand in our DFT code, with the same PAW files. A threshold shift is the vacuum step of a blank, which is the same stack with a layer of HfO₂, less this stack's. The learned potential is poor for open 4f shells, so it melted La in place of Pm, and only the DFT relaxation tells the two apart. There Pm is trivalent, with its 4f electrons held in the core, so their levels are left out of the gap.", "check_against_measurements": "This method missed its check: for six elements, differences between mean shifts were 0.32 V off, where 0.25 was allowed and predicting no change gives 0.44. That supports a large change's direction, and not its size. The other quantities are unchecked. No measured shift was compared for Pm. No measured shift was compared for Sn.", "limits": "There is no silicon channel, gate metal or fixed charge, and the layer was put at the interface by hand. The potentials have no explicit long-range electrostatics. PET-MAD's energies favour large dipoles more than r²SCAN's do, so it probably exaggerates differences between layers. The slab's free faces can set its gap. The melt's height is fixed by an assumed volume for each oxide, which the added thickness mostly repeats.", "note": "This is one small glass. Its step scatters from glass to glass by 0.6 to 1.2 V, depending on the layer, so only the mean of many is a prediction. A state's shares are as our DFT code divides it among the atoms, and another division would give other shares.", "caution": "Some of these results are doubtful; see the notes after them.", "zero_of_the_shifts": "The blank only adds HfO₂ to HfO₂, which should shift nothing, yet its vacuum step lies 0.26 ± 0.05 V from that of the stack with no layer, for an unknown cause. So the zero of these shifts is unsure by about that much, and those from the blank were mostly more negative than the measured ones.", "threshold_shift_of_all_cells_V": {"mean": -0.425, "standard_error": 0.08, "cells": 123, "mean_from_the_stack_with_no_layer": -0.168}, "r2SCAN": {"vacuum_step_hafnia_less_silica_eV": -2.36, "slab_gap_eV": 1.722, "highest_filled_state_shares": {"O": 0.96, "Si": 0.02, "Hf": 0.0, "Pm": 0.0, "Sn": 0.01}, "lowest_empty_state_shares": {"O": 0.57, "Si": 0.02, "Hf": 0.02, "Pm": 0.02, "Sn": 0.38}, "threshold_shift_V": 1.021, "largest_force_left_eV_per_angstrom": 4.808, "dopants": {"Pm": {"effective_coordination_number": 4.64, "oxygen_bond_angstrom": 2.315, "share_of_its_oxygens_on_Si": 0.39, "share_of_its_oxygens_on_Hf": 0.68}, "Sn": {"effective_coordination_number": 4.0, "oxygen_bond_angstrom": 1.95, "share_of_its_oxygens_on_Si": 0.75, "share_of_its_oxygens_on_Hf": 0.12}}, "Si_O_Si_bridges": 39, "oxygens_on_one_Si": 18, "O_O_bonds": 0}, "structure_from_the_learned_potentials": {"cell_angstrom": [10.5, 10.5, 30.0], "elements": "O Si O O O O Si O O O Si O O O Si O O Si O Si O Si O O O Si O Si Si O Si Si O O O O Si O O O O O Si O O O O O Si Si Si Si O O O O O O O O Si O O Si Si Si O O Si O Si O Hf O O O Hf Hf Hf O O O Hf Hf O O O Hf Hf O O Hf O O O O Hf O O Hf Hf Hf O O O O O O Hf O Hf O O O O O Hf O Hf Hf O Hf O Hf O O O O O O Hf O Hf O O O O O Hf Hf O O O O O O Pm O O O Pm O O Sn O O Pm Pm O Pm Sn O Pm O O", "tags": "101011110110010110111010100010111101110000100001001010100100000101101100222222211122122112121111122112221122211121212121212121212211221212111211111111111111111111111", "positions_angstrom": [[9.501, 9.76, 15.872], [9.276, 6.598, 8.998], [0.474, 9.455, 11.15], [2.996, 5.014, 5.281], [6.764, 2.967, 10.869], [9.263, 6.492, 12.972], [9.316, 4.21, 17.286], [0.844, 0.366, 13.227], [1.563, 6.036, 7.012], [8.753, 6.1, 10.415], [1.199, 0.293, 11.635], [9.256, 2.443, 7.565], [2.486, 1.594, 9.005], [3.361, 10.474, 18.457], [8.118, 1.306, 7.454], [7.444, 0.425, 11.377], [2.796, 2.7, 13.251], [5.619, 5.34, 8.552], [2.83, 0.246, 11.473], [4.089, 10.274, 10.58], [9.313, 2.913, 16.267], [3.418, 9.474, 7.535], [3.276, 6.02, 15.359], [8.483, 7.932, 8.479], [4.905, 9.076, 11.27], [4.455, 5.193, 5.984], [5.246, 6.572, 5.621], [1.819, 4.564, 6.348], [6.896, 4.721, 16.068], [4.248, 5.209, 7.642], [3.064, 3.921, 12.243], [1.544, 2.641, 9.868], [2.504, 5.338, 12.826], [9.488, 2.666, 13.709], [0.328, 7.123, 8.944], [7.405, 7.86, 11.704], [8.016, 10.104, 15.253], [2.477, 3.661, 10.752], [0.644, 3.569, 8.852], [4.739, 2.2, 7.698], [10.146, 8.079, 6.57], [4.772, 8.794, 6.959], [8.111, 6.425, 11.888], [6.522, 4.073, 8.033], [7.016, 1.912, 6.42], [3.622, 9.763, 9.138], [6.17, 6.789, 8.079], [5.094, 1.06, 10.394], [5.922, 2.996, 6.942], [5.887, 7.631, 6.706], [6.685, 1.408, 10.359], [8.675, 8.676, 7.054], [2.663, 0.577, 15.771], [8.685, 10.321, 7.103], [0.708, 1.687, 10.867], [0.257, 4.085, 6.245], [2.465, 3.141, 6.869], [7.958, 9.359, 13.839], [2.119, 8.528, 7.388], [7.323, 1.287, 8.869], [10.026, 3.853, 7.698], [3.101, 0.407, 6.802], [5.366, 3.873, 5.682], [6.022, 4.315, 11.342], [0.922, 7.451, 7.451], [8.438, 2.638, 14.852], [7.013, 5.244, 12.192], [9.201, 5.213, 8.099], [1.995, 5.913, 14.283], [5.417, 5.206, 10.12], [3.167, 1.871, 7.55], [7.318, 8.254, 6.216], [9.748, 2.429, 23.19], [8.393, 9.433, 24.65], [3.142, 5.929, 24.66], [8.393, 5.928, 24.652], [9.761, 5.928, 23.183], [7.091, 4.176, 24.289], [9.76, 9.43, 23.181], [9.535, 5.976, 20.962], [6.354, 3.845, 17.333], [4.008, 9.51, 21.152], [1.846, 7.678, 24.29], [7.098, 7.679, 24.281], [7.152, 9.521, 16.504], [8.334, 0.693, 22.7], [5.943, 2.431, 24.718], [8.277, 4.096, 20.628], [8.099, 7.676, 20.502], [3.084, 4.171, 22.709], [1.723, 6.721, 17.57], [1.838, 0.681, 24.297], [6.764, 9.084, 21.182], [4.449, 2.526, 18.873], [9.602, 2.563, 21.08], [4.443, 2.535, 21.232], [3.346, 1.742, 17.242], [0.69, 2.429, 24.719], [5.613, 4.176, 22.905], [7.564, 0.274, 20.777], [5.474, 9.538, 17.861], [4.508, 5.929, 23.187], [0.365, 4.176, 22.907], [5.953, 5.934, 24.71], [1.194, 4.712, 15.061], [2.17, 2.068, 20.13], [3.097, 7.681, 22.706], [5.612, 0.683, 22.905], [4.496, 2.43, 23.196], [3.676, 3.288, 15.991], [3.794, 0.862, 20.348], [7.112, 5.8, 20.169], [5.954, 9.427, 24.711], [8.194, 0.633, 18.74], [5.623, 7.68, 22.893], [9.227, 9.525, 20.855], [7.091, 0.682, 24.288], [6.989, 2.559, 20.383], [4.508, 9.431, 23.189], [8.916, 9.377, 17.876], [3.134, 2.432, 24.678], [3.382, 7.713, 20.597], [8.335, 4.17, 22.701], [6.379, 2.134, 18.464], [0.701, 5.932, 24.714], [0.278, 10.102, 18.145], [3.142, 9.432, 24.661], [4.2, 5.856, 20.963], [0.364, 0.683, 22.906], [3.083, 0.693, 22.71], [2.251, 4.764, 16.886], [1.431, 4.863, 20.233], [1.84, 4.176, 24.296], [8.385, 2.431, 24.669], [1.589, 2.749, 17.406], [0.375, 7.68, 22.897], [7.128, 3.674, 14.827], [8.348, 7.681, 22.696], [0.535, 6.365, 19.265], [3.174, 3.996, 20.346], [8.745, 3.588, 18.677], [0.7, 9.426, 24.712], [7.073, 8.404, 18.703], [9.427, 7.6, 18.802], [5.961, 6.002, 15.958], [7.689, 1.208, 15.096], [5.557, 6.068, 18.492], [5.755, 0.384, 19.559], [1.574, 7.866, 20.004], [4.732, 3.926, 12.273], [0.145, 1.722, 19.141], [5.429, 1.018, 16.964], [1.41, 7.405, 14.247], [4.834, 7.358, 14.781], [8.338, 5.295, 16.591], [4.43, 8.549, 16.427], [1.049, 2.142, 14.661], [10.223, 8.552, 13.082], [4.438, 7.995, 18.94], [2.06, 8.947, 16.925], [6.503, 9.473, 12.37], [5.438, 0.001, 13.694], [4.892, 1.933, 14.324], [3.539, 4.879, 18.501], [0.2, 4.858, 17.708]]}, "structure_after_r2SCAN": {"cell_angstrom": [10.5, 10.5, 30.0], "elements": "O Si O O O O Si O O O Si O O O Si O O Si O Si O Si O O O Si O Si Si O Si Si O O O O Si O O O O O Si O O O O O Si Si Si Si O O O O O O O O Si O O Si Si Si O O Si O Si O Hf O O O Hf Hf Hf O O O Hf Hf O O O Hf Hf O O Hf O O O O Hf O O Hf Hf Hf O O O O O O Hf O Hf O O O O O Hf O Hf Hf O Hf O Hf O O O O O O Hf O Hf O O O O O Hf Hf O O O O O O Pm O O O Pm O O Sn O O Pm Pm O Pm Sn O Pm O O", "tags": "101011110110010110111010100010111101110000100001001010100100000101101100222222211122122112121111122112221122211121212121212121212211221212111211111111111111111111111", "positions_angstrom": [[9.455, 10.391, 15.816], [9.276, 6.598, 8.998], [0.322, 9.678, 11.271], [2.996, 5.014, 5.281], [6.893, 2.963, 10.803], [9.241, 6.812, 12.96], [9.262, 4.796, 17.071], [0.868, 0.615, 13.35], [1.563, 6.036, 7.012], [8.78, 6.166, 10.433], [1.155, 0.444, 11.749], [9.256, 2.443, 7.565], [2.486, 1.594, 9.005], [3.358, 10.981, 18.41], [8.118, 1.306, 7.454], [7.383, 0.434, 11.344], [2.872, 2.805, 13.26], [5.619, 5.34, 8.552], [2.793, 0.308, 11.515], [4.021, 10.383, 10.548], [8.992, 3.375, 16.308], [3.418, 9.474, 7.535], [3.46, 6.626, 14.943], [8.483, 7.932, 8.479], [4.846, 9.227, 11.343], [4.455, 5.193, 5.984], [5.246, 6.572, 5.621], [1.819, 4.564, 6.348], [6.813, 5.308, 15.982], [4.248, 5.209, 7.642], [3.271, 3.94, 12.157], [1.584, 2.685, 9.855], [2.846, 5.446, 12.586], [9.517, 3.17, 13.811], [0.328, 7.123, 8.944], [7.022, 7.556, 11.837], [7.978, 10.539, 15.116], [2.584, 3.656, 10.722], [0.644, 3.569, 8.852], [4.739, 2.2, 7.698], [10.146, 8.079, 6.57], [4.772, 8.794, 6.959], [8.139, 6.423, 11.902], [6.522, 4.073, 8.033], [7.016, 1.912, 6.42], [3.622, 9.763, 9.138], [6.17, 6.789, 8.079], [5.059, 1.14, 10.359], [5.922, 2.996, 6.942], [5.887, 7.631, 6.706], [6.657, 1.451, 10.321], [8.675, 8.676, 7.054], [2.772, 1.022, 15.699], [8.685, 10.321, 7.103], [0.754, 1.819, 10.924], [0.257, 4.085, 6.245], [2.465, 3.141, 6.869], [7.924, 9.601, 13.788], [2.119, 8.528, 7.388], [7.323, 1.287, 8.869], [10.026, 3.853, 7.698], [3.101, 0.407, 6.802], [5.366, 3.873, 5.682], [6.164, 4.282, 11.324], [0.922, 7.451, 7.451], [8.269, 3.103, 14.776], [7.221, 5.126, 12.179], [9.201, 5.213, 8.099], [2.228, 6.235, 13.84], [5.475, 5.169, 10.14], [3.167, 1.871, 7.55], [7.318, 8.254, 6.216], [9.7, 3.008, 23.065], [8.345, 10.012, 24.526], [3.094, 6.508, 24.536], [8.344, 6.507, 24.527], [9.713, 6.507, 23.058], [7.043, 4.755, 24.165], [9.712, 10.009, 23.057], [9.528, 6.582, 20.798], [6.262, 4.527, 17.301], [3.969, 10.059, 21.044], [1.798, 8.257, 24.166], [7.05, 8.258, 24.157], [7.082, 9.994, 16.372], [8.286, 1.272, 22.575], [5.895, 3.01, 24.594], [8.272, 4.742, 20.489], [8.073, 8.295, 20.389], [3.036, 4.75, 22.584], [1.758, 7.292, 17.325], [1.79, 1.26, 24.173], [6.771, 9.732, 21.126], [4.378, 3.079, 18.731], [9.508, 3.089, 20.935], [4.335, 3.123, 21.084], [3.229, 2.323, 17.241], [0.642, 3.008, 24.595], [5.565, 4.756, 22.781], [7.525, 0.908, 20.641], [5.481, 10.103, 17.896], [4.46, 6.508, 23.063], [0.317, 4.755, 22.782], [5.905, 6.513, 24.585], [1.466, 5.13, 14.774], [2.092, 2.578, 19.795], [3.049, 8.26, 22.581], [5.564, 1.262, 22.781], [4.448, 3.009, 23.072], [3.81, 3.496, 15.851], [3.731, 1.412, 20.258], [7.064, 6.427, 20.102], [5.906, 10.006, 24.587], [8.104, 1.307, 18.568], [5.575, 8.26, 22.769], [9.162, 10.133, 20.571], [7.043, 1.261, 24.164], [6.923, 3.335, 20.082], [4.46, 10.01, 23.065], [8.892, 10.041, 17.817], [3.086, 3.011, 24.554], [3.32, 8.266, 20.49], [8.287, 4.749, 22.576], [6.319, 2.695, 18.263], [0.653, 6.512, 24.589], [0.23, 10.872, 18.09], [3.094, 10.011, 24.537], [4.118, 6.359, 20.741], [0.316, 1.262, 22.782], [3.035, 1.272, 22.586], [2.134, 5.369, 16.676], [1.339, 5.323, 19.832], [1.792, 4.755, 24.172], [8.337, 3.01, 24.544], [1.45, 3.391, 17.107], [0.327, 8.259, 22.772], [7.05, 4.23, 14.824], [8.3, 8.26, 22.572], [0.43, 6.908, 19.008], [3.12, 4.526, 20.125], [9.01, 4.418, 18.622], [0.652, 10.005, 24.588], [7.077, 9.03, 18.67], [9.444, 8.223, 18.59], [5.964, 6.704, 15.825], [7.512, 1.61, 14.826], [5.514, 6.6, 18.535], [5.709, 1.006, 19.483], [1.601, 8.431, 19.624], [4.902, 3.834, 12.265], [0.023, 2.486, 18.966], [5.338, 1.452, 16.827], [1.574, 7.636, 13.634], [4.731, 8.021, 15.076], [8.212, 5.894, 16.564], [4.244, 9.158, 16.507], [1.018, 2.503, 14.563], [10.289, 8.754, 13.158], [4.472, 8.527, 18.925], [2.044, 9.594, 17.42], [6.62, 9.33, 12.181], [5.323, -0.716, 13.808], [4.521, 1.766, 14.61], [3.532, 5.406, 18.232], [0.154, 5.576, 17.234]]}, "notes_on_the_results": {"known_limit": "Where our DFT code holds a lanthanide's 4f shell in the core, it uses pslibrary's PAW files with an added f projector. That projector was set by agreement with VASP, so a repeat in VASP isn't wholly independent. "}, "run_times": ["melt and quench of 2 cells with the learned potential PET-MAD, 64 runs (165 atoms): 2,199 to 6,314 s each on 4 vCPUs (AMD EPYC, Intel Xeon).", "r²SCAN relaxation in our DFT code, 126 runs (165 atoms): 157 to 1,215 s each on 16 vCPUs (AMD EPYC, Intel Xeon).", "HSE06 single point in our DFT code, 4 runs (165 atoms): 413 to 1,012 s each on 16 vCPUs (AMD EPYC, Intel Xeon)."]}